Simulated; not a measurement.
{"formula": "Ca2MgAu3Ge4", "space_group": "P-4m2", "property": "electric field gradients and quadrupole couplings", "method": {"name": "r²SCAN", "program": "dft", "known_error": "These runs use's own PAW data, which differ from the ground state's."}, "notes": ["The gradients are for atoms at rest. Vzz is the tensor's principal value of largest size. A coupling is the size of eQVzz/h, for the isotope's tabulated quadrupole moment Q (Stone, IAEA, INDC(NDS)-0833, 2021). A site's number counts its element's sites in the structure's order.", "Spin–orbit coupling is left out, which can move the gradients at and beside Au. In our tests it moved some heavy elements' by next to nothing, and Bi's in Bi₂Se₃ by over half."], "caution": "Some of these results are doubtful; see the notes after them.", "values": {"sites": {"Ca": {"Vzz_1e21_V_per_m2": 1.57, "asymmetry": 0.26, "isotope": "43Ca", "quadrupole_coupling_size_MHz": 1.55, "highest_NQR_line_MHz": 0.329}, "Mg": {"Vzz_1e21_V_per_m2": -0.77, "asymmetry": 0.0, "isotope": "25Mg", "quadrupole_coupling_size_MHz": 3.69, "highest_NQR_line_MHz": 1.11}, "Au1": {"Vzz_1e21_V_per_m2": -5.87, "asymmetry": 0.0, "Vzz_axis": "along c", "isotope": "197Au", "quadrupole_coupling_size_MHz": 77.6, "highest_NQR_line_MHz": 38.8}, "Au2": {"Vzz_1e21_V_per_m2": -17.4, "asymmetry": 0.0, "Vzz_axis": "along c (towards a neighbouring Ge)", "isotope": "197Au", "quadrupole_coupling_size_MHz": 230, "highest_NQR_line_MHz": 115}, "Ge1": {"Vzz_1e21_V_per_m2": -7.8, "asymmetry": 0.0, "isotope": "73Ge", "quadrupole_coupling_size_MHz": 36.9, "highest_NQR_line_MHz": 6.16}, "Ge2": {"Vzz_1e21_V_per_m2": -8.09, "asymmetry": 0.0, "isotope": "73Ge", "quadrupole_coupling_size_MHz": 38.4, "highest_NQR_line_MHz": 6.39}, "Ge3": {"Vzz_1e21_V_per_m2": 6.8, "asymmetry": 0.73, "isotope": "73Ge", "quadrupole_coupling_size_MHz": 32.2, "highest_NQR_line_MHz": 5.13}}}, "structure": {"cell": {"a": 4.239, "c": 11.438}, "sites": [["Ca", "2g", 0, 0.5, 0.2486], ["Mg", "1a", 0, 0, 0], ["Au", "1b", 0.5, 0.5, 0], ["Au", "2g", 0, 0.5, 0.639], ["Ge", "1c", 0.5, 0.5, 0.5], ["Ge", "1d", 0, 0, 0.5], ["Ge", "2g", 0, 0.5, 0.8568]], "relaxed_in": "r²SCAN", "starting_structure": "a calculated one from the Alexandria database"}, "ground_state": {"method": "r²SCAN", "program": "dft", "energy_above_hull_meV_per_atom": 96, "magnetic_order": "none"}, "notes_on_the_results": {"notes": ["By Löwdin's projections in the DFT code, Au1's d orbitals hold 9.65 electrons, and dxy + dx²−y² − (dxz + dyz)/2 − dz² is +0.04, with z along the axis of Vzz; Au2's d orbitals hold 9.55 electrons, and dxy + dx²−y² − (dxz + dyz)/2 − dz² is +0.02, with z along the axis of Vzz. These counts move charge from anions to cations, so they compare only between sites with like neighbours, and to about 0.03 electron. A positive imbalance makes Vzz more positive, but uneven p orbitals, which aren't counted, often outweigh it.", "The gradient at Au1 and Au2 is less sure than the known error says. Those of linear gold(I) were 11 to 38% too small, and those of square-planar gold(III) up to 1.9 mm/s off, most of all where the measured one is near zero.", "At Ca, Mg, Ge1, Ge2 and Ge3, a coarser mesh of k-points may change the gradient by up to a quarter, or by 0.04 × 10²¹ V/m² where it is small."]}, "run_times": {"this_property": ["r²SCAN single point with electric field gradients (10 atoms, 1,960 k-points): 88 s on 4 vCPUs (Intel Xeon).", "r²SCAN single point with electric field gradients on a coarser k-mesh as a check (10 atoms, 968 k-points): 90 s on 4 vCPUs (Intel Xeon).", "r²SCAN single point (10 atoms, 432 k-points): 67 s on 4 vCPUs (Intel Xeon).", "Together these used 16 vCPU-minutes."]}}